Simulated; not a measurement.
{"fragment": "SiCl3CH3", "formula": "SiCH3Cl3", "face": "CoSi₂(111)", "about": "Part of a network of reactions for the thermal atomic layer deposition of CoSi2 on itself. The slab was cut from the crystal at rev-vdW-DF2's lattice (a = 5.349 Å), and is 10.7 Å thick, with its lowest 50% of atoms held and Si outermost. In rev-vdW-DF2 it had the lowest surface energy of 18 endings of 9 low-index faces that aren't polar, each in its smallest cell, at chemical potentials midway between those of the film's equilibria with its two neighbouring solids. In rev-vdW-DF2's tests of this slab with Cl, CO and an adatom, a finer k-mesh than the energies' moved an energy of adsorption by up to 0.02 eV (1.6%), a wider cell (where the site was the same) by 0.01 eV (1.2%), and more held layers by 0.09 eV (7.5%), where the percentages are of those energies' mean size.", "method": "Plane-wave PAW DFT. rev-vdW-DF2 made the structures and vibrations, from starts that learned potentials proposed, and r²SCAN+rVV10, optB88-vdW and RPBE are single points on those structures. optB88-vdW is close kin to rev-vdW-DF2, so their agreement shows little, and RPBE has no dispersion, so it binds large fragments too weakly. A star marks what is adsorbed. Each fragment is alone in its cell on a clean face, where a film that grows is crowded and rough. Energies are electronic, with no zero-point energy unless they say so. The slab is Co36Si72, with its lowest 54 atoms held, in a cell of 1.12 nm² by 30 Å, with a dipole correction. Its k-mesh is 2×2 shifted for structures and 3×3 shifted for energies, which are extrapolated from a Gaussian smearing of 0.2 eV. Each energy had a search for lower electronic states. rev-vdW-DF2's also tested for a magnet, and the other methods have spin only where it found one. Free molecules and solids were relaxed in rev-vdW-DF2 too, in cells and meshes of their own, and each method has one cutoff for them and the slab. Atoms count as bonded within 1.22 times the sum of their covalent radii plus 0.1 Å, and hollows of different stacking aren't told apart. Wavenumbers are with the slab held still, so by the reduced mass the stretch of a bond to one of its atoms is too low, by up to about half where that atom is much the lighter.", "search": "The learned potential PET-MAD relaxed 112 starts, which were made by bringing the free molecule down onto the face, so a form that lies behind a barrier isn't among them. It then tried 96 changes to the lowest. Another learned potential relaxed 144 more starts. DFT relaxed 5 of the proposed structures.", "known_errors": ["Against 9 binding energies of H, O and small molecules on Ru, Rh and Ir, derived from measurements, the mean absolute error was 0.33 eV (29% of the mean size) in rev-vdW-DF2, 0.49 (43%) in r²SCAN+rVV10, 0.33 (29%) in optB88-vdW and 0.29 (25%) in RPBE. In rev-vdW-DF2, all of them were too strong. RPBE's error is mostly that of NH₃ and two alkanes, which it binds too weakly or not at all. In rev-vdW-DF2, 7 differences between them of over 0.2 eV (0.61 on average) were 25% off, and 100% had the right sign. So rev-vdW-DF2 missed our pass mark (0.2 eV and 25%, with differences under 50% off and 85% right in sign). Trends between faces are barely tested. No measured case had a halogen, a precursor or a large ligand, or was on Mo or a compound.", "A random 75 early fragments were searched again, about three times as hard and from another seed. In rev-vdW-DF2 that found a state over 0.1 eV lower (3% of a mean formation energy) in 6 of them, by at most 0.8 eV. The larger ones among them had had about 50 to 65 starts on PET-MAD, where later ones have 112."], "adsorption_energy_eV": {"reaction": "SiCl3CH3(g) → SiCl3CH3*", "rev-vdW-DF2": -0.41, "r²SCAN+rVV10": -0.43, "optB88-vdW": -0.52, "RPBE": 0.21, "range": "0.73 eV, 186% of their mean size (0.11 eV without RPBE)", "signs": "differ, but only by RPBE's"}, "formation_energy_eV": {"reaction": "CH4(g) + SiH4(g) + 3 HCl(g) → SiCl3CH3* + 4 H2(g)", "rev-vdW-DF2": -2.79, "r²SCAN+rVV10": -2.92, "optB88-vdW": -2.98, "RPBE": -1.75, "range": "1.23 eV, 47% of their mean size (0.19 eV without RPBE)", "signs": "agree"}, "desorption": {"about": "Whole, by detailed balance with an ideal gas, assuming that every collision sticks with no barrier, on 15 sites a nm². It may react sooner. The adsorbate's atoms vibrate harmonically on a rigid slab, with imaginary modes and those under 50 cm⁻¹ raised to that, which understates the entropy of what is loosely bound.", "°C": [200, 300, 400], "rev-vdW-DF2_zero_point_change_on_adsorbing_eV": 0.01, "free_energy_of_adsorption_at_10_Pa_eV": {"rev-vdW-DF2": [0.8, 1.03, 1.27], "r²SCAN+rVV10": [0.78, 1.02, 1.25], "optB88-vdW": [0.69, 0.92, 1.16]}, "log10_rate_constant_per_s": {"rev-vdW-DF2": [12.3, 12.9, 13.2], "r²SCAN+rVV10": [12.2, 12.8, 13.1], "optB88-vdW": [11.1, 11.9, 12.4], "range": [1.2, 1.0, 0.8]}, "unbound_at_this_structure_or_too_weakly_bound_for_a_rate_in": ["RPBE"]}, "in_rev-vdW-DF2": {"bonded": "no bond to the slab", "bonds_to_the_slab_Å": "none, and the nearest contact is 3.18 Å", "own_bonds_Å": {"C1–H2": 1.1, "C1–H3": 1.1, "C1–H4": 1.1, "C1–Si5": 1.85, "Si5–Cl6": 2.06, "Si5–Cl7": 2.05, "Si5–Cl8": 2.06}, "bader_charge_e": -0.04, "bader_charges_e": {"C1": -0.75, "H2": 0.04, "H3": 0.04, "H4": 0.03, "Si5": 2.83, "Cl6": -0.75, "Cl7": -0.74, "Cl8": -0.75}, "work_function_eV": {"clean": 5.15, "with_it": 5.2}, "largest_move_of_a_slab_atom_Å": 0.01, "wavenumbers_cm-1": "11 13 21 36 39 44 150 152 160 209 212 220 422 537 553 735 789 790 1240 1388 1392 2946 3022 3036", "poses_and_their_eV_above_it_on_the_structures_mesh": [["no bond to the slab", 0.0], ["no bond to the slab", 0.02]], "structure_Å": "C1 0.00 0.00 3.49; H2 -0.02 1.03 3.88; H3 0.88 -0.52 3.89; H4 0.08 0.04 2.39; Si5 -1.54 -0.89 3.97; Cl6 -3.21 0.06 3.24; Cl7 -1.72 -0.99 6.02; Cl8 -1.54 -2.82 3.24"}, "run_times": ["a search for a fragment's poses with the learned potential PET-MAD (116 atoms): 666 s on 16 vCPUs (AMD EPYC).", "relaxations with a learned potential, and not DFT (116 atoms): 16 s on one shared H100.", "rev-vdW-DF2 relaxation of a slab, 6 runs (108 to 116 atoms): 32 to 456 s each on 16 vCPUs (AMD EPYC, Intel Xeon).", "rev-vdW-DF2 single point on a slab, with a search for lower electronic states, 3 runs (108 to 116 atoms): 27 to 508 s each on 16 vCPUs (AMD EPYC, Intel Xeon).", "r²SCAN+rVV10 single point on a slab, with a search for lower electronic states, 2 runs (108 to 116 atoms): 159 to 197 s each on 16 vCPUs (AMD EPYC).", "optB88-vdW single point on a slab, with a search for lower electronic states, 2 runs (108 to 116 atoms): 43 to 283 s each on 16 vCPUs (AMD EPYC, Intel Xeon).", "RPBE single point on a slab, with a search for lower electronic states, 2 runs (108 to 116 atoms): 38 to 155 s each on 16 vCPUs (AMD EPYC, Intel Xeon).", "rev-vdW-DF2 force constants of an adsorbate by finite differences in the DFT code, 2 runs (116 atoms): 409 to 1,014 s each on 16 vCPUs (AMD EPYC, Intel Xeon)."]}